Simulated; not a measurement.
{"material": "amorphous P₀.₉Hf₀.₁O₂.₄₅ on GaN", "family": "amorphous insulators on GaN and silicon carbide", "design": {"channel": "GaN", "host": "P", "guest": "Hf", "share": 0.1, "nitrogen": 0}, "what": "one cell of amorphous P₀.₉Hf₀.₁O₂.₄₅", "formula": "Hf3O76P28", "method": "Quenched from the melt with the learned potential PET-MAD, which also gave the vibrations, and relaxed with its cell in r²SCAN (our DFT code). The gap with vibrations is from one snapshot, so its difference from the gap at rest is noisy. A gap is at Γ. It passes over one filled level for every 20 anions, and up to as many empty ones that are spread over fewer than ten atoms. The optical permittivity is from r²SCAN in VASP.", "check_against_measurements": {"summary": "Barriers for holes were compared with 18 photoemission values from three groups, mostly of simple oxides on GaN. A change of insulator within one group's values was 0.63 eV off, against 1.03 eV for predicting no change, but among the metal oxides alone it was hardly better than predicting no change. Barriers for electrons failed the same check (1.6 eV off, no better than no change), and oxynitrides, the interface's own dipole and the other properties are unchecked.", "properties": {"barrier for holes": {"bar": "missed, with an error in a change of 0.63 eV, where 0.5 was allowed and predicting no change gives 1.03", "least_change_taken_as_resolved": "0.65 eV"}}, "failed": {"barrier for electrons": "an error in a change of 1.63 eV, against a bar of 0.50 and 1.60 for predicting no change"}}, "known_limit": "Against 12 measured cases on GaN and SiC, ten of this method's conduction edges were within about 0.8 eV, as often high as low. MgO's was about 3 eV too low, and that of an oxide of Al and Ti 1.5 eV too high. So a change in the barrier for electrons between insulators was no better than predicting none.", "caveats": ["By our own rule, a cell is partly crystallised if its cations' strongest Bragg peak is over half a perfect crystal's. Glassy ones have 0.15 to 0.4 of it, and some lie between.", "The hybrid's gaps of these glasses can miss those of real films by about 2 eV either way. Silica's is 9.9 eV against a measured 8.9 (Afanas'ev and Stesmans, 2000), and MgO's barriers on GaN are 2.3 eV for holes and 0.1 for electrons, against a measured 1.2 and 2.8 (Supardan and colleagues, 2019)."], "quench_ps": 14.1, "partly_crystallised": false, "density_g_cm3": 2.206, "optical_permittivity_zz": 2.02, "gap_ev": {"r2scan": 5.195, "hse06": 6.282, "dielectric_dependent_pbe0": 9.714, "dielectric_dependent_pbe0_with_vibrations": 9.366}, "cations": {"Hf": {"anions_around": 6.0, "median_bond_angstrom": 2.094}, "P": {"anions_around": 4.0, "median_bond_angstrom": 1.57}}, "largest_force_left_ev_angstrom": 0.414, "structure_from_learned_potential": {"lattice_angstrom": [[12.866, 0.0, 0.0], [0.0, 12.866, 0.0], [0.0, 0.0, 12.866]], "sites_fractional": [["O", 0.0294, 0.5425, 0.4814], ["O", 0.7941, 0.0376, 0.5926], ["O", 0.6217, 0.5295, 0.5668], ["O", 0.0888, 0.4848, 0.6755], ["P", 0.0461, 0.9134, 0.123], ["P", 0.2121, 0.2581, 0.5774], ["P", 0.7657, 0.3769, 0.8354], ["P", 0.2243, 0.0515, 0.0569], ["P", 0.0773, 0.1864, 0.74], ["P", 0.3576, 0.5253, 0.5159], ["O", 0.125, 0.2777, 0.3288], ["O", 0.2969, 0.2367, 0.8693], ["O", 0.8251, 0.8693, 0.2071], ["O", 0.4067, 0.7596, 0.8926], ["O", 0.692, 0.9353, 0.7306], ["O", 0.9002, 0.6901, 0.352], ["O", 0.1914, 0.1733, 0.0372], ["P", 0.8826, 0.9487, 0.2759], ["O", 0.7396, 0.4839, 0.4133], ["O", 0.4069, 0.5974, 0.0067], ["O", 0.3025, 0.0222, 0.1303], ["O", 0.6517, 0.8879, 0.1159], ["O", 0.8993, 0.6458, 0.162], ["P", 0.7098, 0.7911, 0.4816], ["O", 0.2534, 0.8401, 0.9963], ["O", 0.9434, 0.7491, 0.8631], ["O", 0.0838, 0.842, 0.7678], ["O", 0.1141, 0.8337, 0.183], ["O", 0.6826, 0.6724, 0.4516], ["O", 0.9585, 0.2301, 0.2192], ["O", 0.9997, 0.1166, 0.6992], ["O", 0.7836, 0.7685, 0.0491], ["P", 0.5134, 0.5628, 0.6072], ["P", 0.72, 0.5642, 0.4959], ["P", 0.1537, 0.1642, 0.3729], ["O", 0.2576, 0.565, 0.5615], ["O", 0.9379, 0.5116, 0.2991], ["O", 0.2057, 0.1791, 0.4854], ["O", 0.2454, 0.6826, 0.1765], ["P", 0.9987, 0.247, 0.3228], ["O", 0.5262, 0.7541, 0.0519], ["P", 0.0387, 0.3835, 0.6456], ["O", 0.2457, 0.0457, 0.9318], ["O", 0.1842, 0.1893, 0.6767], ["O", 0.798, 0.2585, 0.8119], ["O", 0.6685, 0.8678, 0.4119], ["O", 0.3659, 0.473, 0.4171], ["P", 0.733, 0.1558, 0.8355], ["P", 0.7294, 0.8015, 0.1512], ["O", 0.5647, 0.6494, 0.8979], ["O", 0.4483, 0.6268, 0.5278], ["P", 0.2928, 0.7985, 0.8996], ["P", 0.1906, 0.7913, 0.7499], ["O", 0.2172, 0.7119, 0.8432], ["O", 0.9942, 0.3924, 0.9663], ["P", 0.6121, 0.6707, 0.7904], ["O", 0.8146, 0.0648, 0.8015], ["O", 0.7877, 0.3942, 0.957], ["P", 0.7513, 0.0394, 0.6961], ["O", 0.5191, 0.9158, 0.6291], ["O", 0.8714, 0.4375, 0.8092], ["P", 0.9333, 0.7782, 0.4294], ["O", 0.0444, 0.3076, 0.742], ["O", 0.8909, 0.5633, 0.9615], ["O", 0.8314, 0.0379, 0.3196], ["O", 0.8187, 0.5713, 0.5572], ["P", 0.9689, 0.7778, 0.7513], ["P", 0.47, 0.6844, 0.9757], ["O", 0.493, 0.9435, 0.0136], ["O", 0.0751, 0.6832, 0.0632], ["Hf", 0.9056, 0.4612, 0.451], ["O", 0.0682, 0.6583, 0.2583], ["O", 0.6739, 0.7908, 0.5997], ["O", 0.4337, 0.4725, 0.6117], ["P", 0.1376, 0.7076, 0.1604], ["P", 0.5238, 0.8788, 0.1026], ["O", 0.3066, 0.3174, 0.588], ["Hf", 0.9229, 0.7087, 0.0118], ["P", 0.2212, 0.1684, 0.9156], ["P", 0.9021, 0.4491, 0.9346], ["O", 0.8331, 0.7887, 0.4977], ["O", 0.6706, 0.1315, 0.728], ["O", 0.9761, 0.8641, 0.046], ["O", 0.5835, 0.7882, 0.7677], ["P", 0.9522, 0.6203, 0.2607], ["O", 0.0315, 0.1434, 0.3913], ["O", 0.0267, 0.7535, 0.492], ["P", 0.6086, 0.8665, 0.6749], ["O", 0.8983, 0.8461, 0.6957], ["O", 0.2036, 0.7456, 0.6447], ["O", 0.6677, 0.4065, 0.7884], ["O", 0.6945, 0.7223, 0.2235], ["Hf", 0.102, 0.6206, 0.5858], ["O", 0.9449, 0.8787, 0.3642], ["O", 0.6806, 0.1526, 0.9343], ["O", 0.9842, 0.9762, 0.2076], ["O", 0.008, 0.6781, 0.696], ["O", 0.9412, 0.3204, 0.3966], ["O", 0.7174, 0.6378, 0.7702], ["O", 0.2775, 0.8687, 0.7927], ["O", 0.1111, 0.1666, 0.8557], ["O", 0.1113, 0.9999, 0.07], ["O", 0.5249, 0.6147, 0.7133], ["O", 0.1085, 0.3248, 0.5611], ["O", 0.933, 0.3891, 0.5974], ["O", 0.2121, 0.0911, 0.3114], ["O", 0.4759, 0.8706, 0.2053]]}, "structure_after_r2scan": {"lattice_angstrom": [[12.338, 1.129, -0.578], [1.129, 12.342, 0.321], [-0.578, 0.321, 13.091]], "sites_fractional": [["O", 0.0446, 0.5561, 0.4844], ["O", 0.7818, 0.0599, 0.5662], ["O", 0.6467, 0.5395, 0.5691], ["O", 0.14, 0.5088, 0.6854], ["P", 0.0356, 0.8968, 0.1105], ["P", 0.27, 0.1916, 0.6468], ["P", 0.7456, 0.398, 0.8179], ["P", 0.1831, 0.051, 0.1344], ["P", 0.117, 0.2049, 0.7969], ["P", 0.3739, 0.5469, 0.5082], ["O", 0.161, 0.1816, 0.3834], ["O", 0.2553, 0.2889, 0.0155], ["O", 0.7984, 0.883, 0.1606], ["O", 0.3918, 0.7026, 0.8843], ["O", 0.6083, 0.0119, 0.6377], ["O", 0.9143, 0.7074, 0.3182], ["O", 0.1174, 0.1754, 0.1016], ["P", 0.8428, 0.9694, 0.224], ["O", 0.7634, 0.4812, 0.4224], ["O", 0.5367, 0.5372, 0.9561], ["O", 0.2101, 0.0131, 0.2406], ["O", 0.6136, 0.883, 0.0587], ["O", 0.9177, 0.6282, 0.1476], ["P", 0.7021, 0.8074, 0.4498], ["O", 0.2592, 0.8019, 0.0129], ["O", 0.9503, 0.7315, 0.8501], ["O", 0.0431, 0.8662, 0.7619], ["O", 0.1041, 0.8039, 0.1863], ["O", 0.6816, 0.6831, 0.4436], ["O", 0.9783, 0.18, 0.2631], ["O", 0.0233, 0.1679, 0.7463], ["O", 0.7822, 0.7651, 0.0176], ["P", 0.5316, 0.5858, 0.6024], ["P", 0.7383, 0.5678, 0.4976], ["P", 0.1677, 0.0855, 0.4724], ["O", 0.2666, 0.6035, 0.5411], ["O", 0.9532, 0.5037, 0.3095], ["O", 0.1788, 0.1516, 0.575], ["O", 0.2734, 0.6446, 0.1936], ["P", 0.025, 0.1973, 0.3647], ["O", 0.5171, 0.7211, 0.0434], ["P", 0.1204, 0.394, 0.6744], ["O", 0.2716, 0.0723, 0.0564], ["O", 0.235, 0.1606, 0.7571], ["O", 0.7626, 0.271, 0.795], ["O", 0.6516, 0.8824, 0.3648], ["O", 0.3841, 0.4698, 0.4291], ["P", 0.6701, 0.1976, 0.7768], ["P", 0.7178, 0.8022, 0.11], ["O", 0.5881, 0.7091, 0.8707], ["O", 0.4554, 0.6427, 0.5057], ["P", 0.2843, 0.7794, 0.9097], ["P", 0.1632, 0.8072, 0.7589], ["O", 0.1946, 0.7134, 0.8492], ["O", 0.9881, 0.3412, 0.9658], ["P", 0.6306, 0.7117, 0.7643], ["O", 0.7437, 0.0768, 0.7667], ["O", 0.7725, 0.4052, 0.9386], ["P", 0.7068, 0.0788, 0.6442], ["O", 0.4682, 0.8977, 0.5679], ["O", 0.8633, 0.4275, 0.7998], ["P", 0.9271, 0.7956, 0.3964], ["O", 0.1141, 0.3363, 0.7841], ["O", 0.9022, 0.545, 0.9514], ["O", 0.7766, 0.0745, 0.236], ["O", 0.844, 0.5693, 0.5613], ["P", 0.9401, 0.7928, 0.7446], ["P", 0.5111, 0.656, 0.9476], ["O", 0.433, 0.8995, 0.9452], ["O", 0.0972, 0.6512, 0.066], ["Hf", 0.9437, 0.4541, 0.4632], ["O", 0.0944, 0.6171, 0.2585], ["O", 0.6756, 0.8312, 0.5625], ["O", 0.4595, 0.4982, 0.6198], ["P", 0.1562, 0.6723, 0.1679], ["P", 0.4838, 0.8617, 0.0508], ["O", 0.3843, 0.1577, 0.6321], ["Hf", 0.9355, 0.6908, 0.9971], ["P", 0.2021, 0.1949, 0.0186], ["P", 0.8981, 0.4284, 0.9253], ["O", 0.8338, 0.7892, 0.4688], ["O", 0.6398, 0.2032, 0.6531], ["O", 0.9752, 0.8525, 0.0242], ["O", 0.6008, 0.8381, 0.7301], ["P", 0.9699, 0.6065, 0.2543], ["O", 0.0361, 0.0953, 0.453], ["O", 0.0339, 0.7786, 0.4608], ["P", 0.5763, 0.8983, 0.6176], ["O", 0.838, 0.869, 0.7118], ["O", 0.1887, 0.7698, 0.6563], ["O", 0.6446, 0.4606, 0.7641], ["O", 0.7039, 0.7219, 0.1896], ["Hf", 0.1061, 0.6487, 0.5784], ["O", 0.8969, 0.9076, 0.3351], ["O", 0.5846, 0.2135, 0.8451], ["O", 0.9579, 0.9729, 0.1758], ["O", 0.9881, 0.7104, 0.6679], ["O", 0.9794, 0.302, 0.4159], ["O", 0.7416, 0.6576, 0.7524], ["O", 0.2468, 0.8754, 0.8143], ["O", 0.1402, 0.1691, 0.9129], ["O", 0.1092, 0.9761, 0.0705], ["O", 0.5368, 0.6663, 0.6872], ["O", 0.2287, 0.3235, 0.6367], ["O", 0.0218, 0.3805, 0.6043], ["O", 0.2398, 0.98, 0.4767], ["O", 0.4375, 0.8842, 0.1473]]}, "run_times": ["r²SCAN and HSE06 on the channel's crystal in our DFT code (4 atoms): 11 s on 16 vCPUs (Intel Xeon).", "melt, quench and vibrations of the glass with PET-MAD, 6 runs (107 atoms): 2,508 to 2,619 s each on 4 vCPUs (AMD EPYC).", "r²SCAN relaxation of the glass in our DFT code, 6 runs (107 atoms): 429 to 899 s each on 16 vCPUs (AMD EPYC, Intel Xeon).", "levels of the glass in our DFT code, once with HSE06 and twice with dielectric-dependent PBE0, 6 runs (107 atoms): 278 to 500 s each on 16 vCPUs (AMD EPYC, Intel Xeon).", "melt and quench of the insulator on the channel with PET-MAD, 10 runs (291 atoms): 682 to 1,903 s each on 16 vCPUs (AMD EPYC, Intel Xeon).", "r²SCAN relaxation of the stack in our DFT code, 10 runs (381 atoms): 729 to 1,370 s each on 16 vCPUs (AMD EPYC, Intel Xeon)."]}